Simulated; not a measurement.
{"formula": "Cs2RbInP2", "space_group": "Ibam", "property": "point defect", "of": {"defect": "P vacancy"}, "method": {"name": "DD-RSH-CAM supercell at one k-point, with the atoms held where r²SCAN+rVV10 left them after a search in PBEsol, and corrected for its size", "program": "VASP 6.6.1, with our DFT code for the band gap and the permittivities, and pydefect 0.10.1 for the correction", "known_error": "Seven anion vacancies' levels were 0.2 eV from measured ones on average."}, "notes": ["Charges from +3 to −1 were calculated, in a supercell of 48 atoms whose images lie 10.4 Å apart. There, at one mean-value k-point, away from Γ, VASP relaxed 13 defect structures with PBEsol, and then, with r²SCAN+rVV10, the best at each charge that the defect held. A relaxation stops, often at its first step in the second functional, once it is predicted to gain under 4 meV more in the first or 8 meV in the second, and that gain is counted. One that runs out of steps may have up to 50 meV left. The size correction (after Kumagai and Oba) uses a static permittivity of 9.5 to 14.1 by axis.", "The remaining notes are on the crystal's structure and ground state.", "The gap in r²SCAN+rVV10 is typically 20 to 30% too narrow, by our tests."], "caution": "Some of these results are doubtful; see the notes after them.", "values": {"host_band_gap_eV": 1.92, "stable_charges": [3, 2, 1, 0], "transition_levels": [{"charges": "+3/+2", "above_valence_band_eV": 0.03, "below_conduction_band_eV": 1.89}, {"charges": "+2/+1", "above_valence_band_eV": 0.47, "below_conduction_band_eV": 1.45}, {"charges": "+1/0", "above_valence_band_eV": 1.57, "below_conduction_band_eV": 0.35}]}, "structure": {"cell": {"a": 7.793, "b": 15.658, "c": 6.931}, "sites": [["Cs", "8j", 0.2345, 0.3218, 0], ["Rb", "4a", 0, 0, 0.25], ["In", "4b", 0.5, 0, 0.25], ["P", "8j", 0.1808, 0.5909, 0]], "relaxed_in": "r²SCAN+rVV10", "starting_structure": "a calculated one from the Alexandria database"}, "ground_state": {"method": "r²SCAN+rVV10", "program": "our DFT code", "energy_above_hull_meV_per_atom": 0, "magnetic_order": "none"}, "notes_on_the_results": {"notes": ["VASP then ran DD-RSH-CAM on five of the defect's structures and on the perfect cell, with the atoms held. Those are the states that were stable in r²SCAN or might become so, and the hybrid hasn't tested any other charge. The valence-band top is the perfect cell's highest level, moved by r²SCAN's step from its k-point to the true top, and the gap of 1.9 eV is DD-RSH-CAM's by our DFT code. DD-RSH-CAM's share of exact exchange falls from 100% at short range to 17% at long range, which is the inverse of the crystal's electronic permittivity, and is half way between at 0.4 Å.", "As the Fermi level rises through the gap, the defect's charge goes from +3 to +2, then +1, then 0. (+3/+2) lies 0.03 eV above the valence-band top and 1.89 eV below the conduction-band bottom. (+2/+1) lies 0.47 eV above the valence-band top and 1.45 eV below the conduction-band bottom. (+1/0) lies 1.57 eV above the valence-band top and 0.35 eV below the conduction-band bottom. No negative state was found to be stable in the gap (though the crossing (0/−1) lies only 0.30 eV inside the conduction band).", "Counting from the valence-band top, the study from r²SCAN+rVV10's energies, in HSE06's gap of 1.6 eV, has (+2/+1) at 0.20 eV; (+1/0) at 1.27 eV. That puts (+2/+1) 1.35 eV and (+1/0) 0.28 eV below HSE06's conduction-band bottom.", "At a charge of +3, its 2 nearest In (at first 2.65 Å away) move about 0.4 Å outwards. At a charge of +2, with one unpaired electron and 64% of the atoms' spin on one P, two In and two Rb, its 2 nearest In (at first 2.65 Å away) move about 0.2 Å outwards. At a charge of +1, its 2 nearest In (at first 2.65 Å away) move about 0.05 Å inwards. At a charge of 0, with one unpaired electron and 62% of the atoms' spin on two Rb and two Cs, its 2 nearest In (at first 2.65 Å away) move about 0.05 Å inwards.", "That near the valence-band top, and at so high a charge, (+3/+2) may not lie in the gap at all, given the error of the correction for the cell's size."]}, "run_times": {"this_property": ["Our DFT code, r²SCAN DFPT permittivity and Born charges with their ground state (12 atoms, 48 k-points, further k-points of its own for the field's response): 56 s on 16 vCPUs (Intel Xeon).", "Our DFT code, RPA@r²SCAN dielectric matrix at one q-point with its ground state (12 atoms, 3 k-points, 1,764 empty bands, 150 eV screening cutoff): 2.2 min on 16 vCPUs (Intel Xeon).", "Our DFT code, DD-RSH-CAM single point (12 atoms, 32 k-points): 2.0 min on 16 vCPUs (Intel Xeon).", "Our DFT code, DD-RSH-CAM's screened stand-in single point with band energies (12 atoms, 32 k-points, bands at 2 k-points): 2.9 min on 16 vCPUs (Intel Xeon).", "Our DFT code, r²SCAN single point, 2 runs (12 atoms): 11 s (24 k-points) and 16 s (96 k-points) on 4 vCPUs (Intel Xeon).", "Our DFT code, r²SCAN single point with band energies, 3 runs (12 atoms): from 14 s (48 k-points, bands at 4 k-points) to 22 s (24 k-points, bands at 30 k-points) on 4 vCPUs (Intel Xeon), summing to 52 s.", "Our DFT code, HSE06 single point with band energies (12 atoms, 32 k-points, bands at 2 k-points): 1.7 min on 16 vCPUs (AMD EPYC).", "Our DFT code, r²SCAN DFPT Γ-point phonons, permittivity and Born charges with their ground state (12 atoms, 48 k-points, further k-points of its own for the field's response): 43 s on 16 vCPUs (AMD EPYC).", "pydefect, finite-size charge corrections, 18 runs: 2 to 4 s each on 4 vCPUs, summing to 44 s.", "Its runs, timed or not, include those on the perfect crystal, and the semilocal search for the defect's structures."]}}